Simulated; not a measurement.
{"formula": "Ti2IrAu", "space_group": "P4/mmm", "property": "Mössbauer parameters", "of": {"nucleus": "197Au"}, "method": {"name": "r²SCAN", "program": "dft", "known_error": "Those of linear gold(I) were 11 to 38% too small, and those of square-planar gold(III) up to 1.9 mm/s off, most of all where the measured one is near zero. These runs use the DFT code's usual PAW data, as the ground state did."}, "notes": ["The hyperfine field rests on the calculated magnetic order, leaves out its orbital and dipolar parts, which can be as large, and isn't given as a value. It has hardly been tested at this nucleus, and may be several times off.", "Spin–orbit coupling is left out, which can move the gradients at and beside Ir and Au. In our tests it moved some heavy elements' by next to nothing, and Bi's in Bi₂Se₃ by over half.", "The gradients are those of the magnetic state, whose order, uneven filling of the orbitals or slight distortion can give a site a gradient or an asymmetry that the structure's symmetry forbids.", "The line was fitted to shifts from −1.47 to +2.45 mm/s, so one outside that range may be further off.", "The remaining notes are on the crystal's structure and ground state.", "r²SCAN can give a metal moments that are too large, or that the real one lacks, and can choose the wrong order."], "structure": {"cell": {"a": 2.911, "c": 7.5}, "sites": [["Ti", "2g", 0, 0, 0.2309], ["Ir", "1c", 0.5, 0.5, 0], ["Au", "1d", 0.5, 0.5, 0.5]], "relaxed_in": "r²SCAN", "starting_structure": "a calculated one from the Alexandria database"}, "values": {"sites": {"Au": {"isomer_shift_mm_per_s": null, "quadrupole_splitting_mm_per_s": -0.27, "Vzz_1e21_V_per_m2": -2.55, "asymmetry": 0, "Vzz_axis": "along c", "contact_hyperfine_field_T": null}}}, "ground_state": {"method": "r²SCAN", "program": "dft", "energy_above_hull_meV_per_atom": 32, "magnetic_order": "antiferromagnetic"}, "notes_on_the_results": {"notes": ["The parameters are for atoms at rest. Velocities are for the γ ray of 77.3 keV. The splitting has the sign of eQVzz, for the ground level's tabulated quadrupole moment Q of +547 mb (Stone, IAEA, INDC(NDS)-0833, 2021).", "At Au the isomer shift comes out as +4.46 mm/s.", "At Au, a coarser mesh of k-points changes the quadrupole splitting by 0.06 mm/s.", "At Au the calculation gives a contact hyperfine field of size 39.4 T.", "By Löwdin's projections in the DFT code, Au's d orbitals hold 9.60 electrons, and dxy + dx²−y² − (dxz + dyz)/2 − dz² is +0.03, with z along the axis of Vzz. These counts move charge from anions to cations, so they compare only between sites with like neighbours, and to about 0.03 electron. A positive imbalance makes Vzz more positive, but uneven p orbitals, which aren't counted, often outweigh it.", "The isomer shift is against a source in Pt, from the density at the nucleus by a straight line that is fitted to the measured shifts of 12 sites. It misses those by nearly a fifth of their range, so the shift isn't given as a value."]}, "run_times": {"this_property": ["r²SCAN single point with electric field gradients (8 atoms, 3,136 k-points, spin-polarised): 59 s on 16 vCPUs (Intel Xeon).", "r²SCAN single point with electric field gradients on a coarser k-mesh as a check (8 atoms, 1,452 k-points, spin-polarised): 3.9 min on 4 vCPUs (Intel Xeon).", "r²SCAN single point (8 atoms, 1,536 k-points, spin-polarised): 44 s on 16 vCPUs (AMD EPYC).", "Together these used 43 vCPU-minutes."]}}